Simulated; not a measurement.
{"formula": "ThOTe", "space_group": "P4/nmm", "property": "relaxed structure and ground state", "method": {"name": "RPBE", "program": "dft", "in_general": "The crystal is relaxed with density functional theory in a plane-wave PAW code, using RPBE, a GGA functional, with spin. DFT starts from a learned potential's guess (PET-MAD or PET-OMat) where that lies near the starting structure, and from the starting structure too where the guess goes far. A few collinear magnetic orders are tried wherever a moment survives, and the relaxation keeps the starting symmetry unless such an order lowers it. All this is at 0 K, for perfectly ordered crystals, without zero-point energy, spin–orbit coupling, a Hubbard U or long-range dispersion forces.", "caveats": ["Spin–orbit coupling, which is left out, may narrow this gap. In our tests on 257 tellurides, pooled over methods from PBE and r²SCAN to hybrids and G₀W₀, it took 0.2 eV off the gap in the median, and up to 0.6."]}, "notes": ["Thorium has no stable isotope, so this crystal is radioactive."], "values": {"volume_Å3_per_atom": 31.46, "density_g_per_cm3": 6.61, "formation_energy_eV_per_atom": -2.528, "band_gap_eV": 0.95, "least_direct_gap_eV": 0.95, "magnetic_order": "none"}, "structure": {"origin_choice": 2, "cell": {"a": 4.053, "c": 11.488}, "sites": [["Th", "2c", 0.25, 0.25, 0.1158], ["O", "2a", 0.75, 0.25, 0], ["Te", "2c", 0.25, 0.25, 0.7385]], "relaxed_in": "RPBE", "starting_structure": "a measured one from the Crystallography Open Database", "before_relaxation": {"space_group": "P4/nmm", "origin_choice": 2, "cell": {"a": 4.128, "c": 7.558}, "sites": [["Th", "2c", 0.25, 0.25, 0.1708], ["O", "2a", 0.75, 0.25, 0], ["Te", "2c", 0.25, 0.25, 0.6348]]}}, "measured": ["The calculation began from the structure of COD 1539644 (Beck and Dausch, Zeitschrift für anorganische und allgemeine Chemie 571, 162, 1989)."], "notes_on_the_results": {"notes": ["Relaxed ThOTe: space group P4/nmm, 6 atoms in the primitive cell, 31.46 Å³ per atom, 6.61 g/cm³", "Neighbours: Th has 4 O at 2.42 Å and 4 Te at 3.32 Å [ThO₄Te₄ square antiprism; 1 more Te at 4.33 Å]. O has 4 Th at 2.42 Å. Te has 4 Th at 3.32 Å. The shortest Th–Th distance is 3.91 Å.", "The strongest bonds, judged by their lengths, form layers, and the shortest contact between those is Te–Te at 6.19 Å.", "DFT ends in this structure both from the starting structure and from a learned potential's guess.", "Formation energy: −2.528 eV per atom, from fcc Th (space group Fm-3m), O₂ molecules and trigonal Te (space group P3_121).", "Magnetism: no moments survive from a start with parallel spins.", "Band gap (RPBE): 0.95 eV, direct, at Γ. Spin–orbit coupling, which is left out, may narrow this gap. In our tests on 257 tellurides, pooled over methods from PBE and r²SCAN to hybrids and G₀W₀, it took 0.2 eV off the gap in the median, and up to 0.6."]}, "run_times": {"this_calculation": ["RPBE single point, 4 runs (6 atoms): from 5 s (64 k-points, spin-polarised) to 15 s (256 k-points) on 4 vCPUs (AMD EPYC), summing to 34 s.", "RPBE relaxation, 5 runs (6 atoms): from 8 s (196 k-points, 2 steps) to 23 s (128 k-points, 14 steps) on 4 vCPUs (AMD EPYC), summing to 71 s.", "RPBE single point with band energies, 6 runs (6 atoms, 128 k-points): from 5 s (bands at 4 k-points) to 15 s (bands at 85 k-points) on 4 vCPUs (AMD EPYC), summing to 40 s.", "Together these used 9.7 vCPU-minutes."]}}